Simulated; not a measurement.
{"formula": "Sr8RhSi2O14", "space_group": "C2", "property": "band gap", "method": {"name": "HSE06, without phonons or spin–orbit coupling", "program": "dft", "known_error": "In our one test on a magnet of a 4d or 5d metal HSE06's gap was about 2 eV wider than the measured one, and in 44 magnetic insulators of 3d metals it missed by 0.7 eV on average."}, "notes": ["Whether the gap is direct is judged in the zone of the magnetic cell, which is twice as large as the crystal's primitive cell and folds its bands.", "An atomic sphere holds only a third to three quarters of a 4d or 5d ion's spin.", "The remaining notes are on the crystal's structure and ground state.", "r²SCAN can choose the wrong magnetic order, or give one to a crystal that really has none."], "caution": "Some of these results are doubtful; see the notes after them.", "structure": {"cell": {"a": 18.877, "b": 5.698, "c": 7.205, "beta": 110.23}, "sites": [["Sr", "4c", 0.0236, 0, 0.7987], ["Sr", "4c", 0.0908, 0.4817, 0.4563], ["Sr", "4c", 0.1654, 0.4992, 0.9897], ["Sr", "4c", 0.1849, 0.9949, 0.2896], ["Rh", "2a", 0, 0.501, 0], ["Si", "4c", 0.1737, 0.9726, 0.7063], ["O", "4c", 0.0386, 0.5042, 0.7549], ["O", "4c", 0.0775, 0.2596, 0.1345], ["O", "4c", 0.0773, 0.7383, 0.1336], ["O", "4c", 0.0908, 0.0212, 0.5383], ["O", "4c", 0.1742, 0.0292, 0.9283], ["O", "4c", 0.1965, 0.697, 0.6997], ["O", "4c", 0.2364, 0.1366, 0.6587]], "relaxed_in": "r²SCAN", "starting_structure": "a guess, made by putting other elements into another crystal's structure, and relaxing or resizing it with learned potentials"}, "values": {"band_gap_eV": 2.04, "gap_type": "direct", "least_direct_gap_eV": 2.04, "sizes_of_the_largest_moments_within_atomic_spheres_μB": {"Rh": 0.58}}, "ground_state": {"method": "r²SCAN", "program": "dft", "energy_above_hull_meV_per_atom": 1, "band_gap_eV": 0.58, "magnetic_order": "antiferromagnetic"}, "notes_on_the_results": {"notes": ["HSE06 can hold up moments and open a false gap in a compound of a 4d or 5d metal that is really a metal, as many ruthenates and molybdates are.", "The remaining notes are on the crystal's structure and ground state.", "The ground state leaves out spin–orbit coupling, which is strong on Rh, and can change or remove the moments, and with them the order and any gap."]}, "run_times": {"this_property": ["HSE06 single point with band energies (50 atoms, 12 k-points, bands at 6 k-points, spin-polarised): 2.8 min on 32 vCPUs (AMD EPYC)."]}}